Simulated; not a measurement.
{"formula": "Ag3CuO2", "space_group": "R-3m", "property": "band gap under pressure", "method": {"name": "r²SCAN, from cells of slightly less and more volume with the shape and atoms relaxed, at 0 K", "program": "dft", "known_error": "In our tests of r²SCAN on nine mostly stiff crystals without moments, the gap's dE/d ln V was on average 1.0 eV from the measured one and its dE/dP 7 meV per GPa, though a soft crystal's error per GPa can be many times that."}, "notes": ["The remaining notes are on the crystal's structure and ground state.", "r²SCAN binds monovalent Cu in oxides too weakly against divalent Cu and the metal, by about 0.1 eV for each Cu atom in our test against measurement. So it makes Cu₂O unstable against CuO and Cu, though the real one is stable.", "r²SCAN puts Cu's and Ag's filled d levels too high, so such a compound's gap is typically 0.8 to 1.5 eV too narrow, and can close."], "caution": "Some of these results are doubtful; see the notes after them.", "structure": {"cell": {"a": 6.984, "c": 7.057}, "sites": [["Ag", "9d", 0.5, 0, 0.5], ["Cu", "3b", 0, 0, 0.5], ["O", "6c", 0, 0, 0.2455]], "relaxed_in": "r²SCAN", "starting_structure": "a calculated one from the Open Quantum Materials Database"}, "values": {"gap_slope_with_pressure_meV_per_GPa": 5.5, "gap_slope_with_log_volume_eV": -0.45, "least_direct_gap_slope_with_log_volume_eV": -0.45, "hydrostatic_bulk_modulus_GPa": 82.0}, "ground_state": {"method": "r²SCAN", "program": "dft", "energy_above_hull_meV_per_atom": 84, "band_gap_eV": 0.33, "magnetic_order": "none"}, "notes_on_the_results": {"notes": ["With 1% less and more volume (steps of 0.01 in ln V), and the shape and atoms relaxed, the pressure changes by +0.84 and −0.80 GPa, which is a bulk modulus of 82.0 GPa. Each 1% of volume changes a by 0.11% and c by 0.78%.", "The r²SCAN gap changes by +4 meV when squeezed and by −5 meV when stretched, so dE/d ln V is −0.45 eV and dE/dP is 5.5 meV per GPa.", "The gap stays direct, so the least direct gap has nearly the same slope.", "Its elastic constants didn't settle whether the structure is mechanically stable, and these results are for it with its symmetry kept.", "A slope of under 1 eV in the volume is within the method's error, so even its sign is unsure."]}, "run_times": {"this_property": ["r²SCAN relaxation in a fixed cell, 5 runs (6 atoms, 432 k-points): from 10 s (1 step) to 16 s (3 steps) on 4 vCPUs (AMD EPYC), summing to 69 s.", "r²SCAN single point with band energies, 3 runs (6 atoms, 250 k-points, bands at 42 k-points): 8 s each on 4 vCPUs (AMD EPYC), summing to 24 s.", "Together these used 6.2 vCPU-minutes."]}}